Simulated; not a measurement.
{"formula": "TiRhIrCu", "space_group": "Pmmm", "property": "optical response and colour of a metal", "method": {"name": "r²SCAN", "program": "dft", "known_error": "In our tests on 21 metals, its reflectance near 633 nm missed the measured one by 4 percentage points in the median, but by 19 to 28 in copper, TiN and AuAl₂, and in an earlier test by 38 in VN."}, "notes": ["The spectrum is that of independent particles, without local fields or spin–orbit coupling. The free electrons' damping isn't calculated, but taken as 0.1 eV. The transitions between bands are smeared by 0.1 eV, and their lifetimes, which would smooth peaks and dips, are left out.", "A reflectance is a flat surface's at normal incidence, and the colour is that of its mirror reflection in daylight. They and ε are means over polarisations. The film is free-standing and has that mean ε, and the sunlight is AM1.5G. The sphere is far smaller than the wavelength, and a value for a range is a mean over photon energy.", "r²SCAN puts the filled d bands of Cu too high, so any transitions from them begin too low, in a true metal by some tenths of an eV. These are the figures of the magnetic order that is given, and can change much with that order. The plasma energy and colour can be far off if the moments are false.", "The lowest plasmon is taken as the first energy at which ε₁ rises through zero with an ε₂ under 2, or under 5 if that zero is sharp. The strongest peak of energy loss can lie far higher. Over 8 eV ε₁ often grazes zero, so the plasmon can be many eV wide, and another zero could have counted. Its energy hasn't been tested against measurement."], "caution": "The crystal's structure or ground state is in some doubt; see the notes after the results.", "structure": {"cell": {"a": 3.529, "b": 3.914, "c": 3.928}, "sites": [["Ti", "1a", 0, 0, 0], ["Rh", "1f", 0.5, 0.5, 0], ["Ir", "1d", 0.5, 0, 0.5], ["Cu", "1g", 0, 0.5, 0.5]], "relaxed_in": "r²SCAN", "starting_structure": "a calculated one from the Alexandria database"}, "values": {"unscreened_plasma_energy_of_free_electrons_eV": 4.34, "least_unscreened_plasma_energy_over_polarisations_eV": 3.32, "polarisation_of_plasmon_and_onset": "along b", "lowest_plasmon_eV": 23.07, "interband_onset_eV": null, "reflectance_percent": {"450 nm": 67, "550 nm": 66, "633 nm": 62, "650 nm": 62}, "permittivity_at_633_nm": {"ε1": 17, "ε2": 46}, "interband_ε2": {"0.5 eV": 43, "0.75 eV": 32, "1 eV": 27, "1.25 eV": 33, "1.5 eV": 36, "2 eV": 47, "3 eV": 27, "5 eV": 8.1}, "colour_CIELAB": {"L*": 84, "a*": -1, "b*": -2, "C*": 2}, "sunlight_absorbed_by_an_opaque_piece_percent": 37, "daylight_through_a_10_nm_film_percent": 8, "width_of_hyperbolic_range_eV": 0.0, "absorption_of_a_small_sphere_in_water_um2_per_um3": {"400 to 700 nm": 6.6, "700 to 1350 nm": 3.0}, "mean_interband_ε2_from_800_to_2500_nm": 33}, "ground_state": {"method": "r²SCAN", "program": "dft", "energy_above_hull_meV_per_atom": 49, "magnetic_order": "ferromagnetic", "kind_of_order_is_decided_in_this_method": false}, "notes_on_the_results": {"notes": ["The free electrons' plasma energy is 4.34 eV (3.3 along a, 5.0 along b and 4.6 along c). The plasmon is given for light polarised along b, where the crystal conducts best. That polarisation's ε₁ first rises through zero at 1.01 eV, but with an ε₂ of 28 that is too damped to count as a plasmon. The lowest zero that is sharp, or has little loss, is the plasmon at 23.07 eV.", "Up to 8 eV, the mean ε₂ of the transitions between bands has a local peak of 49 at 2.1 eV. For light polarised along b, the ε₂ of the transitions between bands is already over 1 at 0.3 eV, the lowest energy that is looked at, so no onset is given. A clear window, in which it stays under 1 just above the plasmon, is looked for only where the plasmon lies under 5 eV.", "At 633 nm, depending on the polarisation, it reflects 66% along a, 59% along b and 62% along c, a contrast of 8 points by the unrounded values.", "The absorption of a small sphere of it in water has no strong, clear peak between 0.5 and 5 eV, but rises to 61 μm² per μm³ by 5 eV. The sphere's plasmon needs ε₁ near −3.5 and a small ε₂.", "From 0.50 eV to 1.00 eV, ε₁ is negative for one polarisation and positive for another, and that is the widest of several such stretches. But to count as hyperbolic it has to be larger in size than ε₂ in both, and no such range is 0.05 eV wide. Within that stretch it comes nearest at 0.67 eV, where ε is 20 + 29i along a, −28 + 42i along b and −21 + 52i along c.", "The remaining notes are on the crystal's structure and ground state.", "The magnetic order is undecided, since the lowest states are too close to rank with confidence. DFT often gives a metal weak moments that the real one lacks, so this one's may not be real."]}, "run_times": {"this_property": ["r²SCAN single point with independent-particle optics (4 atoms, 3,744 k-points, 1,872-point k-mesh for the optics, 66 bands, k·p interpolation between the k-points, spin-polarised): 57 s on 16 vCPUs (AMD EPYC)."]}}